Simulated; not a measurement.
{"formula": "Y3Mg2Ir3Zn", "space_group": "Amm2", "property": "Mössbauer parameters", "of": {"nucleus": "193Ir"}, "method": {"name": "r²SCAN", "program": "dft", "known_error": "These runs use's own PAW data, which differ from the ground state's."}, "notes": ["Spin–orbit coupling is left out, which can move the gradients at and beside Ir. In our tests it moved some heavy elements' by next to nothing, and Bi's in Bi₂Se₃ by over half."], "structure": {"cell": {"a": 4.028, "b": 12.443, "c": 7.146}, "sites": [["Y", "2a", 0, 0, 0], ["Y", "4d", 0, 0.2012, 0.372], ["Mg", "4e", 0.5, 0.1207, 0.7007], ["Ir", "2a", 0, 0, 0.5702], ["Ir", "4e", 0.5, 0.1662, 0.0796], ["Zn", "2b", 0.5, 0, 0.335]], "relaxed_in": "r²SCAN", "starting_structure": "a calculated one from the Open Quantum Materials Database"}, "values": {"sites": {"Ir1": {"isomer_shift_mm_per_s": 1.66, "quadrupole_splitting_mm_per_s": 1.51, "Vzz_1e21_V_per_m2": 9.11, "asymmetry": 0.7, "Vzz_axis": "along b"}, "Ir2": {"isomer_shift_mm_per_s": 2.2, "quadrupole_splitting_mm_per_s": 2.5, "Vzz_1e21_V_per_m2": 15.6, "asymmetry": 0.5, "Vzz_axis": "along a"}}, "mean_isomer_shift_mm_per_s": 2.02}, "ground_state": {"method": "r²SCAN", "program": "dft", "energy_above_hull_meV_per_atom": 10, "magnetic_order": "none"}, "notes_on_the_results": {"notes": ["The parameters are for atoms at rest. Velocities are for the γ ray of 73 keV. The splitting has the sign of eQVzz, for the ground level's tabulated quadrupole moment Q of +751 mb (Stone, IAEA, INDC(NDS)-0833, 2021). A site's number counts its element's sites in the structure's order.", "By Löwdin's projections in the DFT code, Ir1's d orbitals hold 8.61 electrons, and dxy + dx²−y² − (dxz + dyz)/2 − dz² is +0.01, with z along the axis of Vzz; Ir2's d orbitals hold 8.40 electrons, and dxy + dx²−y² − (dxz + dyz)/2 − dz² is +0.03, with z along the axis of Vzz. These counts move charge from anions to cations, so they compare only between sites with like neighbours, and to about 0.03 electron. A positive imbalance makes Vzz more positive, but uneven p orbitals, which aren't counted, often outweigh it.", "The isomer shift is against Ir metal, from the density at the nucleus by a straight line that is fitted to the measured shifts of 7 sites. So few sites make the known error itself unsure, and five of them are complex ions, which we calculated in salts of our own choice."]}, "run_times": {"this_property": ["r²SCAN single point with electric field gradients (9 atoms, 2,448 k-points): 3.2 min on 4 vCPUs (Intel Xeon).", "r²SCAN single point with electric field gradients on a coarser k-mesh as a check (9 atoms, 1,080 k-points): 2.7 min on 4 vCPUs (Intel Xeon).", "r²SCAN single point (9 atoms, 480 k-points): 55 s on 4 vCPUs (AMD EPYC).", "Together these used 28 vCPU-minutes."]}}